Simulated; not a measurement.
{"formula": "Zn2Ga6Al3", "space_group": "R-3m", "property": "electric field gradients and quadrupole couplings", "method": {"name": "r²SCAN", "program": "dft", "known_error": "In our tests on 74 crystals, 83 quadrupole couplings of various elements lay typically 10% from the measured ones, and within 25% four times in five, though small ones can be far off."}, "notes": ["The gradients are for atoms at rest. Vzz is the tensor's principal value of largest size. A coupling is the size of eQVzz/h, for the isotope's tabulated quadrupole moment Q (Stone, IAEA, INDC(NDS)-0833, 2021). A site's number counts its element's sites in the structure's order."], "caution": "Some of these results are doubtful; see the notes after them.", "structure": {"cell": {"a": 3.032, "c": 69.139}, "sites": [["Zn", "6c", 0, 0, 0.4553], ["Ga", "6c", 0, 0, 0.0924], ["Ga", "6c", 0, 0, 0.1819], ["Ga", "6c", 0, 0, 0.3643], ["Al", "3a", 0, 0, 0], ["Al", "6c", 0, 0, 0.2716]], "relaxed_in": "r²SCAN", "starting_structure": "a calculated one from the Alexandria database"}, "values": {"sites": {"Zn": {"Vzz_1e21_V_per_m2": -2.96, "asymmetry": 0.0, "isotope": "67Zn", "quadrupole_coupling_size_MHz": 8.74, "highest_NQR_line_MHz": 2.62}, "Ga1": {"Vzz_1e21_V_per_m2": -6.08, "asymmetry": 0.0, "isotope": "69Ga", "quadrupole_coupling_size_MHz": 25.1, "highest_NQR_line_MHz": 12.6}, "Ga2": {"Vzz_1e21_V_per_m2": -5.44, "asymmetry": 0.0, "isotope": "69Ga", "quadrupole_coupling_size_MHz": 22.5, "highest_NQR_line_MHz": 11.3}, "Ga3": {"Vzz_1e21_V_per_m2": -5.32, "asymmetry": 0.0, "isotope": "69Ga", "quadrupole_coupling_size_MHz": 22.0, "highest_NQR_line_MHz": 11.0}, "Al1": {"Vzz_1e21_V_per_m2": -0.56, "asymmetry": 0.0, "Vzz_axis": "along c", "isotope": "27Al", "quadrupole_coupling_size_MHz": 1.98, "highest_NQR_line_MHz": 0.594}, "Al2": {"Vzz_1e21_V_per_m2": -0.83, "asymmetry": 0.0, "Vzz_axis": "along c", "isotope": "27Al", "quadrupole_coupling_size_MHz": 2.93, "highest_NQR_line_MHz": 0.879}}}, "ground_state": {"method": "r²SCAN", "program": "dft", "energy_above_hull_meV_per_atom": 103, "magnetic_order": "none"}, "notes_on_the_results": {"notes": ["At Al1, a coarser mesh of k-points changes the gradient by 5%.", "By Löwdin's projections, Al1's p orbital along the axis of Vzz holds 0.63 electrons, and the two across it 0.61 each on average; Al2's p orbital along the axis of Vzz holds 0.64 electrons, and the two across it 0.61 each on average. These counts move charge from anions to cations, so they compare only between sites with like neighbours, and to about 0.03 electron. In our tests an imbalance of under 0.2 electron followed the gradient poorly.", "At Zn, Ga1, Ga2 and Ga3, a coarser mesh of k-points may change the gradient by up to a quarter, or by 0.04 × 10²¹ V/m² where it is small."]}, "run_times": {"this_property": ["r²SCAN single point with electric field gradients (11 atoms, 1,156 k-points): 13 s on 16 vCPUs (AMD EPYC).", "r²SCAN single point with electric field gradients (11 atoms, 512 k-points): 15 s on 4 vCPUs (AMD EPYC).", "r²SCAN single point (11 atoms, 512 k-points): 23 s on 4 vCPUs (AMD EPYC).", "Together these used 6.0 vCPU-minutes."]}}